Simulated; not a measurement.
{"formula": "LaFeSi2", "space_group": "P-1", "property": "magnetic ground state among collinear orders", "method": {"name": "r²SCAN", "program": "dft", "known_error": "On metals of V to Ni other than oxides and halides in our tests, it told rightly whether a magnet has a net moment or is an antiferromagnet in 82 of 96, made strong magnets' net moments 14% too large on average, and gave moments to 13 of 22 that have no magnetic order. Its competing phases and elements may have used any of our builds. Put on one zero, their energies agreed within 0.13 meV per atom in nine of ten, but about one magnetic run in fifty ended in another state."}, "notes": ["The moments are spins alone, and a site's is that within a sphere whose radius is about 0.4 of its atom's shortest bond.", "r²SCAN puts the magnetic metals Cr, Fe and Co too low in energy beside many of their compounds, so one that has been made can seem unstable, most of all where that element is among its competing phases.", "Plain r²SCAN's moments in the antiferromagnetic metals that we tested were about right where the measured ones are large, but 1 to 2 μB too high where those are about 2 μB or less. Plain r²SCAN also gives moments, small or large, to many metals that have no magnetic order."], "caution": "Some of these results are doubtful; see the notes after them.", "values": {"magnetic_order": "antiferromagnetic", "kind_of_order_is_decided_in_this_method": true, "net_moment_μB_per_formula_unit": 0.0, "site_moments_μB": {"Fe": [1.98, -1.98]}, "list_of_orders_from_another_structure_or_filling": [{"order": "spins opposed in half of the Fe–Fe pairs at 3.64 Å, all at 4.21 Å, none at 4.39 Å and half at 6.49 Å", "energy_meV_per_magnetic_atom": -14.9}, {"order": "parallel spins", "energy_meV_per_magnetic_atom": 0}, {"order": "spins opposed in none of the Fe–Fe pairs at 3.64 Å, none at 4.21 Å, none at 4.39 Å and all at 6.49 Å", "energy_meV_per_magnetic_atom": 4.1}, {"order": "the ground state's order (spins opposed in half of the Fe–Fe pairs at 3.64 Å, all at 4.21 Å, all at 4.39 Å and half at 6.49 Å)", "energy_meV_per_magnetic_atom": 8.0}, {"order": "spins opposed in all of the Fe–Fe pairs at 3.64 Å, none at 4.21 Å, none at 4.39 Å and none at 6.49 Å", "energy_meV_per_magnetic_atom": 44}]}, "structure": {"cell": {"a": 4.078, "b": 4.456, "c": 8.38, "alpha": 76.45, "beta": 90, "gamma": 89.89}, "sites": [["La", "2i", 0.2494, 0.3975, 0.2049], ["Fe", "2i", 0.2565, 0.1171, 0.6126], ["Si", "2i", 0.247, 0.6749, 0.5058], ["Si", "2i", 0.251, 0.0414, 0.9084]], "relaxed_in": "r²SCAN", "starting_structure": "a guess, made by putting other elements into a known structure and scaling its cell"}, "ground_state": {"method": "r²SCAN", "program": "dft", "energy_above_hull_meV_per_atom": 14}, "notes_on_the_results": {"notes": ["By their coarse meshes of k-points, the list's energies can be several meV off.", "The runs in the list of orders had another structure, spin state or filling of the orbitals than the ground state, so their energies don't measure the coupling of its spins.", "The crystal's structure is within 0.1 Å of space group P2_1/m.", "The crystal's relaxation began in space group Cmcm with 8 atoms in the primitive cell, and didn't keep that symmetry.", "Another structure of this formula, one from the Materials Project in space group Cmcm, lies 11 meV per atom below the crystal.", "Spins are parallel out to 3.08 Å, and opposed in all of the Fe–Fe pairs at 3.16 Å and in all at 4.02 Å.", "This is the lowest state found from 14 collinear starts. The list's distances and energies, per Fe, are from rougher runs with fewer k-points, on the structure to which parallel spins first relaxed. With the two compared states relaxed and with the full k-points, this state lies 102 meV per Fe below parallel spins. The order that is lowest in the list was relaxed too, and ended clearly higher. The list leaves out further states, from +9.4 up.", "This order ends lower than in the list, after a relaxation that strains the crystal by up to 3.2% and shifts atoms by up to 0.35 Å.", "Parallel spins gain 103 meV per Fe by a distortion that changes the crystal's symmetry, to which an opposed order led, and the comparison allows for that."]}}